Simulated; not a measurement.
{"formula": "ScAg2Au8", "space_group": "C2/m", "property": "electric field gradients and quadrupole couplings", "method": {"name": "r²SCAN", "program": "dft", "known_error": "These runs use's own PAW data, which differ from the ground state's."}, "notes": ["The gradients are for atoms at rest. Vzz is the tensor's principal value of largest size. A coupling is the size of eQVzz/h, for the isotope's tabulated quadrupole moment Q (Stone, IAEA, INDC(NDS)-0833, 2021). A site's number counts its element's sites in the structure's order.", "Spin–orbit coupling is left out, which can move the gradients at and beside Au. In our tests it moved some heavy elements' by next to nothing, and Bi's in Bi₂Se₃ by over half."], "caution": "Some of these results are doubtful; see the notes after them.", "values": {"sites": {"Sc": {"Vzz_1e21_V_per_m2": 0.48, "asymmetry": 0.54, "isotope": "45Sc", "quadrupole_coupling_size_MHz": 2.54, "highest_NQR_line_MHz": 0.528}, "Ag": {"Vzz_1e21_V_per_m2": -1.26, "asymmetry": 0.3}, "Au1": {"Vzz_1e21_V_per_m2": 7.09, "asymmetry": 0.18, "Vzz_axis": "along its bonds to Au and Sc", "isotope": "197Au", "quadrupole_coupling_size_MHz": 93.8, "highest_NQR_line_MHz": 47.2}, "Au2": {"Vzz_1e21_V_per_m2": 4.67, "asymmetry": 0.42, "Vzz_axis": "along its bonds to Au and Sc", "isotope": "197Au", "quadrupole_coupling_size_MHz": 61.8, "highest_NQR_line_MHz": 31.8}, "Au3": {"Vzz_1e21_V_per_m2": -8.94, "asymmetry": 0.48, "Vzz_axis": "at 46° to its shortest bond (to Au)", "isotope": "197Au", "quadrupole_coupling_size_MHz": 118, "highest_NQR_line_MHz": 61.4}, "Au4": {"Vzz_1e21_V_per_m2": -6.71, "asymmetry": 0.06, "Vzz_axis": "at 87° to its shortest bond (to Sc)", "isotope": "197Au", "quadrupole_coupling_size_MHz": 88.7, "highest_NQR_line_MHz": 44.4}}}, "structure": {"cell": {"a": 14.979, "b": 4.105, "c": 6.54, "beta": 105.44}, "sites": [["Sc", "2a", 0, 0, 0], ["Ag", "4i", 0.2756, 0, 0.3664], ["Au", "4i", 0.092, 0, 0.4488], ["Au", "4i", 0.1809, 0, 0.9136], ["Au", "4i", 0.3637, 0, 0.8189], ["Au", "4i", 0.4556, 0, 0.2712]], "relaxed_in": "r²SCAN", "starting_structure": "a calculated one from the Alexandria database"}, "ground_state": {"method": "r²SCAN", "program": "dft", "energy_above_hull_meV_per_atom": 14, "magnetic_order": "none"}, "notes_on_the_results": {"notes": ["By Löwdin's projections in the DFT code, Au1's d orbitals hold 9.76 electrons, and dxy + dx²−y² − (dxz + dyz)/2 − dz² is +0.03, with z along the axis of Vzz; Au3's d orbitals hold 9.73 electrons, and dxy + dx²−y² − (dxz + dyz)/2 − dz² is −0.01, with z along the axis of Vzz; Au4's d orbitals hold 9.72 electrons, and dxy + dx²−y² − (dxz + dyz)/2 − dz² is −0.02, with z along the axis of Vzz. These counts move charge from anions to cations, so they compare only between sites with like neighbours, and to about 0.03 electron. A positive imbalance makes Vzz more positive, but uneven p orbitals, which aren't counted, often outweigh it.", "The gradient at Au1, Au2, Au3 and Au4 is less sure than the known error says. Those of linear gold(I) were 11 to 38% too small, and those of square-planar gold(III) up to 1.9 mm/s off, most of all where the measured one is near zero.", "At Sc and Ag, a coarser mesh of k-points may change the gradient by up to a quarter, or by 0.04 × 10²¹ V/m² where it is small."]}, "run_times": {"this_property": ["r²SCAN single point with electric field gradients (11 atoms, 1,080 k-points): 57 s on 16 vCPUs (Intel Xeon).", "r²SCAN single point with electric field gradients on a coarser k-mesh as a check (11 atoms, 450 k-points): 5.0 min on 4 vCPUs (Intel Xeon).", "r²SCAN single point (11 atoms, 450 k-points): 16 s on 16 vCPUs (AMD EPYC).", "Together these used 39 vCPU-minutes."]}}